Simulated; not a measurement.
{"formula": "Gd3Au3Bi4", "space_group": "I-43d", "property": "electric field gradients and quadrupole couplings", "method": {"name": "r²SCAN+rVV10", "program": "dft", "known_error": "These runs use the DFT code's usual PAW data, as the ground state did."}, "notes": ["Spin–orbit coupling is left out, which can move the gradients at and beside Gd, Au and Bi. In our tests it moved some heavy elements' by next to nothing, and Bi's in Bi₂Se₃ by over half.", "The gradient at Gd is less sure than the known error says: in our tests on three metals, Gd's was 0.4 to 1.6 times the measured one.", "The remaining notes are on the crystal's structure and ground state.", "The ground state's band edges weren't searched for again with spin–orbit coupling, so its gap with that may be too wide. The ground state's two gaps alone don't show whether spin–orbit coupling has inverted the bands.", "Without spin–orbit coupling, the gap in r²SCAN+rVV10 of a compound of Pb, Bi or Po can be far wider than the real one, as it is in PbTe and Bi₂Te₃.", "With spin–orbit coupling a gap in r²SCAN+rVV10 is usually too narrow, unless the bands are inverted, so it needn't be nearer the real one than the gap without.", "r²SCAN+rVV10 can choose the wrong magnetic order, or give one to a crystal that really has none."], "values": {"sites": {"Gd": {"Vzz_1e21_V_per_m2": 4.62, "asymmetry": 0.01, "isotope": "155Gd", "quadrupole_coupling_size_MHz": 142, "highest_NQR_line_MHz": 71.0}, "Au": {"Vzz_1e21_V_per_m2": 0.124, "asymmetry": 0.36, "isotope": "197Au", "quadrupole_coupling_size_MHz": 1.63, "highest_NQR_line_MHz": 0.835}, "Bi": {"Vzz_1e21_V_per_m2": -42.5, "asymmetry": 0.0, "Vzz_axis": "along ⟨111⟩", "isotope": "209Bi", "quadrupole_coupling_size_MHz": 434, "highest_NQR_line_MHz": 72.3}}}, "structure": {"cell": {"a": 10.1}, "sites": [["Gd", "12a", 0.375, 0, 0.25], ["Au", "12b", 0.875, 0, 0.25], ["Bi", "16c", 0.0901, 0.0901, 0.0901]], "relaxed_in": "r²SCAN+rVV10", "starting_structure": "a calculated one from the Open Quantum Materials Database"}, "ground_state": {"method": "r²SCAN+rVV10", "program": "dft", "energy_above_hull_meV_per_atom": 0, "magnetic_order": "antiferromagnetic"}, "notes_on_the_results": {"notes": ["The gradients are for atoms at rest. Vzz is the tensor's principal value of largest size. A coupling is the size of eQVzz/h, for the isotope's tabulated quadrupole moment Q (Stone, IAEA, INDC(NDS)-0833, 2021, and for Bi arXiv:2503.19488).", "Among the atoms of Bi, Vzz lies along 4 different directions.", "By Löwdin's projections in the DFT code, Bi's p orbital along the axis of Vzz holds 1.34 electrons, and the two across it 1.17 each on average. These counts move charge from anions to cations, so they compare only between sites with like neighbours, and to about 0.03 electron. In our tests an imbalance of under 0.2 electron followed the gradient poorly.", "The gradient at Au is less sure than the known error says. Those of linear gold(I) were 11 to 38% too small, and those of square-planar gold(III) up to 1.9 mm/s off, most of all where the measured one is near zero.", "The gradients are those of the magnetic state, whose order, uneven filling of the orbitals or slight distortion can give a site a gradient or an asymmetry that the structure's symmetry forbids. Where it makes a site's atoms differ, the largest is given. Vzz runs from −0.11 to +0.12 at Au. An NQR line leaves out the hyperfine field of that order, which would split it."]}, "run_times": {"this_property": ["r²SCAN+rVV10 single point with electric field gradients (40 atoms, 54 k-points, spin-polarised): 5.2 min on 16 vCPUs (Intel Xeon).", "r²SCAN+rVV10 single point (40 atoms, 54 k-points, spin-polarised): 8.8 min on 16 vCPUs (AMD EPYC).", "Together these used 3.8 vCPU-hours."]}}